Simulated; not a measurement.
{"subject": "A step of wet etching: the Si–O bond of Si(CH₃)₂(OH)–OSi(OH)₃, attacked in water by water, helped by NH₃, with 3 further water molecules", "context": "The cluster is a free molecule that stands for one site of a low-k organosilicate, with no lattice to hold it. The etchant is met in ammonia and the SC-1 clean. Clusters and etchants are crossed systematically, so this needn't be a workable etch, and one step's rate isn't a film's etch rate.", "cluster_smiles": "C[Si:1](C)(O)[O:2][Si](O)(O)O", "etchant_smiles": "[OH2:3].N", "numbered_atoms": "1 is the centre, 2 leaves it, and 3 or an atom like it attacks. Protons on N, O, S and halogens are free to move, so the names are of the starting forms.", "total_charge": 0, "method": {"search": "A learned potential (OrbMol-v2), with a correction for the solvent that we fitted to DFT, searched at random for the complexes, intermediates and saddles, with protons passing directly or by way of the other molecules. It kept only paths on which the named etchant breaks the named bond, though a water may bind the centre too, and which leave the cluster's other bonds whole. So an attack by another of the molecules, on another bond or on a capping group may be faster. Most of that search ran on a quicker network that we taught to copy the potential, which then refined the lowest. All structures are closed shells, so no path by way of radicals, or of the solid's own electrons and holes, was searched.", "structures_and_vibrations": "B3LYP-D4 in PySCF, in a C-PCM continuum of water with SMD's radii (but at least 2 Å for metals), then converged the lowest candidates, followed each saddle downhill to both its ends by relaxations in short steps, and gave the vibrations, by differences of its forces. Its basis is def2-SVP on H to F, and def2-TZVP on heavier atoms without the main groups' f functions, with diffuse functions on N, chalcogens and halogens. Every structure, vibration and energy here is from DFT or beyond. ", "energies": "Final energies are single points by PySCF, in the def2-TZVPD basis with density fitting, in SMD's continuum of water at 25 °C, with SMD18's radii for Br and I and at least 2 Å for each metal. Elements past Kr have def2's scalar-relativistic core potentials, and there is no other relativity, no spin–orbit coupling and no counterpoise correction. The second continuum is C-PCM, with 1.2 times the van der Waals radii (1.32 Å for H, and at least 2.4 Å for metals) and no surface tensions. The values in a vacuum are on the same structures. There most ions with two or more negative charges don't bind their last electrons, which only the basis holds in. CCSD(T) is a composite estimate of its basis limit in a vacuum, with ωB97M-V's solvation energy added: Hartree–Fock in quadruple zeta, MP2's correlation extrapolated from triple and quadruple zeta (both by PySCF), and Psi4's DLPNO-CCSD(T) less its local MP2 in triple zeta, with its normal cut-offs, but for a tight one on pairs and looser ones on triples. The bases are jun-cc-pV(n+d)Z for H, B to F and Al to Cl, cc-pwCVnZ for the d block, and aug-cc-pwCVnZ less its highest diffuse shell for the heavier p block, with core potentials from Cu on. The d block's outer cores and the heavier p block's d shells are correlated, and other cores are frozen. On 14 small reactions of ours, the local approximation was 0.014 eV (0.6% of their mean size) from canonical CCSD(T) on average, and at most 0.04 eV (3%), and bound every complex a little too weakly.", "charges_and_bond_orders": "Charges, Wiberg's bond orders (both in intrinsic atomic orbitals) and frontier levels are ωB97M-V's in SMD. Atoms are numbered by their lines in that point's own structure, and angles are in degrees.", "free_energies": "A free energy adds to each method's energy the zero-point and thermal terms of a rigid rotor and harmonic oscillator, with Grimme's free-rotor entropy for soft modes, at 1 mol/L. Each state is the lowest arrangement that was found for it, with no symmetry number or entropy of conformers, so values are for one bond. Changes of conformer and of hydrogen bonds, the moves of protons away from an intermediate's centre or within the reactants' and products' complexes, and a metal's uptake of water are all taken to be fast.", "barriers_and_rates": "The barrier is the largest rise in free energy along the path, from the separate reactants, their complex, or any intermediate that is reached before that rise's top. B3LYP-D4, with estimated thermal terms, judges which minima off the path are so reached. But where such a minimum seemed deep enough to raise the barrier, and its way in lay within about 30 kJ/mol of that top, ωB97M-V at 25 °C settles it for all methods. Every method's barrier is along the path that is lowest by ωB97M-V, which needn't be its own lowest. Rates are Eyring's, with no tunnelling or recrossing. The continuum is that of pure water at 25 °C at every temperature, which is a rough stand-in for a hot or concentrated bath, and its own entropy is counted in the energy. Bringing molecules together costs a gas's entropy here, so a barrier from the separate reactants probably grows too fast with temperature, by roughly 15 kJ/mol in 100 K, and these rates give no reliable activation energy."}, "known_errors": "These calculations missed their check against measurements, in every method. On 31 measured rates of molecules in water, ωB97M-V's barriers are 13 kJ/mol (17%) off on average, which is over a hundredfold in rate. It orders 49 of 53 clearly different pairs of molecules' rates rightly, but its differences are about as far off as the measured ones are large. Against 19 etch rates of Si, Ge and their compounds, each taken as one site's barrier, it's 27 kJ/mol (30%) off, and orders only 16 of 21 clear pairs rightly, so it doesn't predict selectivities. Its 22 activation energies are 30 kJ/mol (51%) too low on average. No molecule tested an oxidation, fluoride's attack on Si, or any bond of Si or Ge but Si–O, and nothing tested HfO₂, ZrO₂, a low-k film or any III–V compound but AlN. For Si–O bonds, ωB97M-V's barriers are 13 kJ/mol (19%) too high on average for four methylsiloxanes with H₃O⁺ and OH⁻, but 30 (30%) too low against six etch rates of silica. Water's own path also runs in such a bath, so a barrier above water's doesn't mean that this etchant slows the step. In our own tests, three new searches in place of the one, with an earlier and less thorough way of following them up, moved 102 barriers by 4 kJ/mol (6%) on average, 13 of them by over 10, and by at most 26. Converging and vibrating the structures again in a triple-zeta basis on every atom moved 21 smaller cases' barriers by 1.2 kJ/mol (1.4%) on average, and by at most 4. The forces leave out the grid's response. Adding it, on a finer grid, moved 34 structures' free energies by 0.3 kJ/mol on average (0.4% of a typical barrier), and by at most 3.", "separate_reactants": {"about": "The zero of every level is the cluster alone at 1 mol/L, and the etchant together with its waters at 1 mol/L, each in the continuum.", "cluster": {"centre": "Si2", "centre's_charge": 1.74, "centre's_neighbours": [{"atoms": "Si2–O5", "group": "O(Si), which leaves", "length_ang": 1.662, "bond_order": 0.69, "charge": -1.02, "hydrogen_bonds_accepted": 0}, {"atoms": "Si2–C1", "group": "CH₃", "length_ang": 1.854, "bond_order": 0.81, "charge": -0.94, "angle_from_the_leaving_atom": 108}, {"atoms": "Si2–C3", "group": "CH₃", "length_ang": 1.847, "bond_order": 0.83, "charge": -0.92, "angle_from_the_leaving_atom": 108}, {"atoms": "Si2–O4", "group": "OH", "length_ang": 1.663, "bond_order": 0.75, "charge": -0.91, "hydrogen_bonds_accepted": 0, "angle_from_the_leaving_atom": 109}], "highest_filled_eV": -10.476, "lowest_empty_eV": 0.601}, "etchant_with_its_waters": {"molecules": "NH₃ + 4 H₂O", "highest_filled_eV": -10.638, "imaginary_modes_counted_as_real_per_cm": ["34i"]}}, "mechanism": "associative: the centre takes a new group, and the bond breaks afterwards", "lowest_path_found": [{"point": "the reactants' complex", "molecules": "Si₂C₂H₉O₅⁻ + NH₄⁺ + 4 H₂O", "free_energy_at_25_C_kJ_per_mol": {"ωB97M-V": 10.0, "PBE0-D3(BJ)": -0.3, "r²SCAN-D4": -5.8, "LC-ωPBE-D3(BJ)": 7.9, "ωB97M-V in C-PCM": 10.6}, "energy_without_thermal_terms_by_ωB97M-V_kJ_per_mol": -68.0, "centre": "Si2", "centre's_charge": 1.72, "centre's_neighbours": [{"atoms": "Si2–O5", "group": "O(Si), which leaves", "length_ang": 1.652, "bond_order": 0.73, "charge": -1.02, "hydrogen_bonds_accepted": 0}, {"atoms": "Si2–C1", "group": "CH₃", "length_ang": 1.853, "bond_order": 0.82, "charge": -0.92, "angle_from_the_leaving_atom": 110}, {"atoms": "Si2–C3", "group": "CH₃", "length_ang": 1.854, "bond_order": 0.81, "charge": -0.92, "angle_from_the_leaving_atom": 108}, {"atoms": "Si2–O4", "group": "OH", "length_ang": 1.671, "bond_order": 0.73, "charge": -0.9, "hydrogen_bonds_accepted": 1, "angle_from_the_leaving_atom": 108}]}, {"point": "saddle 1", "what": "Between the two ends of its descents, Si2–O13 forms and H32 moves from O13 to N11.", "unstable_mode_per_cm": "832i", "that_mode_mostly_changes": ["O13–H32", "N11–H32"], "free_energy_at_25_C_kJ_per_mol": {"ωB97M-V": 68.4, "PBE0-D3(BJ)": 62.6, "r²SCAN-D4": 52.9, "LC-ωPBE-D3(BJ)": 66.7, "ωB97M-V in C-PCM": 67.9}, "energy_without_thermal_terms_by_ωB97M-V_kJ_per_mol": -5.2, "note": "By ωB97M-V, with the thermal terms, it lies under a neighbouring minimum, and so is no barrier from that side.", "centre": "Si2", "centre's_charge": 1.67, "centre's_neighbours": [{"atoms": "Si2–O5", "group": "O(Si), which leaves", "length_ang": 1.664, "bond_order": 0.69, "charge": -1.01, "hydrogen_bonds_accepted": 0}, {"atoms": "Si2–C1", "group": "CH₃", "length_ang": 1.873, "bond_order": 0.82, "charge": -0.9, "angle_from_the_leaving_atom": 118}, {"atoms": "Si2–C3", "group": "CH₃", "length_ang": 1.874, "bond_order": 0.81, "charge": -0.9, "angle_from_the_leaving_atom": 120}, {"atoms": "Si2–O4", "group": "OH", "length_ang": 1.798, "bond_order": 0.53, "charge": -0.85, "hydrogen_bonds_accepted": 2, "angle_from_the_leaving_atom": 90}, {"atoms": "Si2–O13", "group": "OH", "length_ang": 2.102, "bond_order": 0.3, "charge": -0.78, "hydrogen_bonds_accepted": 2, "angle_from_the_leaving_atom": 81}], "other_changing_bonds": [{"atoms": "N11–H32", "length_ang": 1.265, "bond_order": 0.46}, {"atoms": "O13–H32", "length_ang": 1.238, "bond_order": 0.4}]}, {"point": "intermediate 1", "what": "an adduct", "molecules": "Si₂C₂H₁₁O₆⁻ + NH₄⁺ + 3 H₂O", "free_energy_at_25_C_kJ_per_mol": {"ωB97M-V": 72.2, "PBE0-D3(BJ)": 69.1, "r²SCAN-D4": 59.4, "LC-ωPBE-D3(BJ)": 71.7, "ωB97M-V in C-PCM": 70.7}, "energy_without_thermal_terms_by_ωB97M-V_kJ_per_mol": -14.2, "centre": "Si2", "centre's_charge": 1.66, "centre's_neighbours": [{"atoms": "Si2–O5", "group": "O(Si), which leaves", "length_ang": 1.68, "bond_order": 0.66, "charge": -1.01, "hydrogen_bonds_accepted": 0}, {"atoms": "Si2–C1", "group": "CH₃", "length_ang": 1.883, "bond_order": 0.8, "charge": -0.9, "angle_from_the_leaving_atom": 119}, {"atoms": "Si2–C3", "group": "CH₃", "length_ang": 1.883, "bond_order": 0.79, "charge": -0.9, "angle_from_the_leaving_atom": 121}, {"atoms": "Si2–O4", "group": "OH", "length_ang": 1.866, "bond_order": 0.47, "charge": -0.85, "hydrogen_bonds_accepted": 2, "angle_from_the_leaving_atom": 86}, {"atoms": "Si2–O13", "group": "OH", "length_ang": 1.897, "bond_order": 0.44, "charge": -0.85, "hydrogen_bonds_accepted": 2, "angle_from_the_leaving_atom": 84}]}, {"point": "saddle 2", "what": "Between the two ends of its descents, Si2–O5 breaks.", "unstable_mode_per_cm": "114i", "that_mode_mostly_changes": ["Si2–O5"], "free_energy_at_25_C_kJ_per_mol": {"ωB97M-V": 87.6, "PBE0-D3(BJ)": 87.6, "r²SCAN-D4": 81.1, "LC-ωPBE-D3(BJ)": 90.8, "ωB97M-V in C-PCM": 92.7}, "energy_without_thermal_terms_by_ωB97M-V_kJ_per_mol": -0.8, "centre": "Si2", "centre's_charge": 1.67, "centre's_neighbours": [{"atoms": "Si2–O5", "group": "O(Si), which leaves", "length_ang": 2.28, "bond_order": 0.22, "charge": -1.06, "hydrogen_bonds_accepted": 1}, {"atoms": "Si2–C1", "group": "CH₃", "length_ang": 1.87, "bond_order": 0.81, "charge": -0.9, "angle_from_the_leaving_atom": 84}, {"atoms": "Si2–C3", "group": "CH₃", "length_ang": 1.87, "bond_order": 0.81, "charge": -0.91, "angle_from_the_leaving_atom": 83}, {"atoms": "Si2–O4", "group": "OH", "length_ang": 1.735, "bond_order": 0.64, "charge": -0.95, "hydrogen_bonds_accepted": 0, "angle_from_the_leaving_atom": 175}, {"atoms": "Si2–O10", "group": "OH", "length_ang": 1.715, "bond_order": 0.66, "charge": -0.85, "hydrogen_bonds_accepted": 2, "angle_from_the_leaving_atom": 79}]}, {"point": "the products' complex", "molecules": "SiC₂H₈O₂ + SiH₃O₄⁻ + NH₄⁺ + 3 H₂O", "free_energy_at_25_C_kJ_per_mol": {"ωB97M-V": 31.1, "PBE0-D3(BJ)": 17.4, "r²SCAN-D4": 13.8, "LC-ωPBE-D3(BJ)": 29.3, "ωB97M-V in C-PCM": 34.4}, "energy_without_thermal_terms_by_ωB97M-V_kJ_per_mol": -48.8, "centre": "Si2", "centre's_charge": 1.71, "centre's_neighbours": [{"atoms": "Si2–O5", "group": "O(Si), which leaves", "length_ang": 4.889, "bond_order": 0, "charge": -1.09, "hydrogen_bonds_accepted": 2}, {"atoms": "Si2–C1", "group": "CH₃", "length_ang": 1.85, "bond_order": 0.84, "charge": -0.92}, {"atoms": "Si2–C3", "group": "CH₃", "length_ang": 1.857, "bond_order": 0.81, "charge": -0.93}, {"atoms": "Si2–O4", "group": "OH", "length_ang": 1.665, "bond_order": 0.74, "charge": -0.91, "hydrogen_bonds_accepted": 1}, {"atoms": "Si2–O13", "group": "OH", "length_ang": 1.668, "bond_order": 0.73, "charge": -0.89, "hydrogen_bonds_accepted": 1}]}], "barrier": {"at_25_C_kJ_per_mol": {"ωB97M-V": 87.6, "PBE0-D3(BJ)": 87.9, "r²SCAN-D4": 86.9, "LC-ωPBE-D3(BJ)": 90.8, "ωB97M-V in C-PCM": 92.7}, "range_over_the_methods_kJ_per_mol": 5.8, "that_range_as_percent_of_ωB97M-V's_barrier": 7, "by_ωB97M-V_it_runs": "from the separate reactants to saddle 2", "its_parts_by_ωB97M-V_kJ_per_mol": {"energy_in_a_vacuum": -2.6, "the_continuum": 1.8, "zero_point_energy": 22.4, "thermal_enthalpy": -8.0, "minus_T_times_entropy": 74.1}, "the_same_rise_by_the_structures'_B3LYP-D4_kJ_per_mol": 87.7}, "rates": [{"celsius": 25, "barrier_by_ωB97M-V_kJ_per_mol": 87.6, "log10_of_the_rate_per_second_with_1_mol_per_L_of_etchant": {"ωB97M-V": -2.5, "PBE0-D3(BJ)": -2.6, "r²SCAN-D4": -2.4, "LC-ωPBE-D3(BJ)": -3.1, "ωB97M-V in C-PCM": -3.5}, "log10_of_the_dilute_rate_constant_from_the_separate_reactants_by_ωB97M-V_L_per_mol_s": -2.5}, {"celsius": 80, "barrier_by_ωB97M-V_kJ_per_mol": 100.8, "log10_of_the_rate_per_second_with_1_mol_per_L_of_etchant": {"ωB97M-V": -2.0, "PBE0-D3(BJ)": -2.1, "r²SCAN-D4": -1.1, "LC-ωPBE-D3(BJ)": -2.5, "ωB97M-V in C-PCM": -2.8}}], "net_reaction": {"about": "That bond's reaction with the neutral reagent, between separate molecules in the continuum with no explicit water, each at 1 mol/L but for water, which is pure. Against eight measured equilibria, ωB97M-V's net reactions are 28 kJ/mol (109%) too favourable for the four in which HF replaces a borate's OH, and 6 (47%) off on average for the rest.", "smiles": "C[Si](C)(O)O[Si](O)(O)O + O >> C[Si](C)(O)O + O[Si](O)(O)O", "free_energy_at_25_C_kJ_per_mol": {"ωB97M-V": 3.6, "PBE0-D3(BJ)": 4.1, "r²SCAN-D4": 2.8, "LC-ωPBE-D3(BJ)": 6.0, "CCSD(T)": 4.8, "ωB97M-V in C-PCM": 3.8}, "energy_without_thermal_terms_by_ωB97M-V_kJ_per_mol": 22.8}, "starts_in_the_search": 11137, "series": ["Si–OSi(OH)₃, with OH or CH₃ on the centre, in which what changes is the number of CH₃ groups on the centre", "Si(CH₃)₂(OH)–OSi(OH)₃ with each etchant"], "structures_ang": {"the separate cluster": ["C -1.664 -0.910 -0.909", "Si -0.619 0.606 -0.690", "C -1.565 2.160 -0.373", "O 0.305 0.890 -2.043", "O 0.395 0.354 0.603", "Si 1.507 -0.629 1.241", "O 2.717 0.199 1.962", "O 0.925 -1.511 2.490", "O 2.026 -1.560 -0.007", "H -2.238 -1.118 0.008", "H -1.037 -1.790 -1.127", "H -2.376 -0.781 -1.740", "H -0.884 3.019 -0.255", "H -2.253 2.375 -1.207", "H -2.163 2.066 0.548", "H 0.799 0.147 -2.421", "H 3.251 0.804 1.426", "H 0.165 -2.091 2.334", "H 2.707 -2.229 0.160"], "the reactants' complex": ["C 2.721 0.009 -2.602", "Si 2.345 0.188 -0.796", "C 3.728 0.943 0.182", "O 1.999 -1.348 -0.235", "O 1.002 1.125 -0.581", "Si -0.632 1.007 -0.406", "O -1.036 0.274 0.959", "O -1.175 2.551 -0.534", "O -1.232 0.197 -1.728", "O -3.574 3.086 0.652", "N -2.080 -2.162 0.619", "O 0.848 -1.097 2.198", "O -3.033 1.114 2.446", "O -0.188 -2.419 -1.512", "H 3.608 -0.627 -2.758", "H 1.871 -0.447 -3.135", "H 2.922 0.994 -3.053", "H 3.473 0.981 1.254", "H 3.929 1.972 -0.159", "H 4.654 0.357 0.069", "H 1.673 -1.367 0.705", "H -1.730 -1.161 0.803", "H -2.066 2.756 -0.156", "H -0.941 -0.737 -1.809", "H -3.490 2.393 1.357", "H -1.976 -2.739 1.459", "H -1.498 -2.547 -0.148", "H -4.346 2.825 0.127", "H -3.064 -2.155 0.336", "H 0.137 -0.506 1.804", "H 1.358 -0.531 2.797", "H -2.235 0.798 1.918", "H -2.673 1.460 3.276", "H 0.677 -2.166 -1.105", "H 0.023 -3.019 -2.243"], "saddle 1": ["C 1.275 -1.690 -1.711", "Si 0.042 -0.454 -1.032", "C -1.703 -0.392 -1.712", "O 0.680 0.996 -1.883", "O 0.384 0.259 0.432", "Si 0.024 1.319 1.594", "O -0.398 0.580 2.991", "O -1.235 2.267 1.136", "O 1.372 2.191 1.932", "O -2.305 -1.203 2.203", "N 1.072 -2.360 2.019", "O 2.588 2.380 -0.516", "O -0.641 -1.984 0.237", "O -0.896 3.128 -1.417", "H 0.818 -2.676 -1.886", "H 1.730 -1.344 -2.652", "H 2.089 -1.831 -0.980", "H -2.356 0.124 -0.988", "H -2.118 -1.399 -1.868", "H -1.755 0.162 -2.662", "H 1.927 1.880 -1.065", "H -1.143 -0.062 2.867", "H -1.192 2.640 0.218", "H 1.916 2.361 1.121", "H -3.087 -0.753 1.851", "H -1.794 -1.511 1.404", "H 2.018 -2.192 1.666", "H 1.054 -3.291 2.443", "H 0.886 -1.671 2.753", "H 2.613 3.270 -0.898", "H 0.808 0.879 -2.835", "H 0.216 -2.224 1.099", "H -0.867 -2.806 -0.222", "H -0.324 2.359 -1.686", "H -1.699 3.047 -1.952"], "intermediate 1": ["C 1.248 -1.635 -1.821", "Si -0.045 -0.514 -1.036", "C -1.749 -0.341 -1.819", "O 0.623 1.014 -1.873", "O 0.325 0.263 0.407", "Si 0.017 1.307 1.588", "O -0.379 0.524 2.976", "O -1.234 2.294 1.198", "O 1.391 2.141 1.920", "O -2.304 -1.177 2.067", "N 1.060 -2.135 2.130", "O 2.593 2.257 -0.535", "O -0.651 -1.915 0.091", "O -0.940 3.101 -1.370", "H 0.887 -2.669 -1.939", "H 1.593 -1.271 -2.801", "H 2.130 -1.674 -1.156", "H -2.397 0.234 -1.135", "H -2.230 -1.320 -1.970", "H -1.728 0.193 -2.781", "H 1.890 1.795 -1.078", "H -1.145 -0.093 2.845", "H -1.214 2.657 0.273", "H 1.938 2.280 1.105", "H -1.755 -1.503 1.296", "H -2.505 -1.968 2.589", "H 2.025 -1.994 1.817", "H 1.001 -3.019 2.646", "H 0.791 -1.357 2.748", "H 2.673 3.140 -0.923", "H 0.730 0.905 -2.829", "H 0.394 -2.138 1.284", "H -0.914 -2.711 -0.391", "H -0.366 2.322 -1.638", "H -1.753 3.007 -1.887"], "saddle 2": ["C 1.043 2.582 -1.521", "Si 0.183 0.990 -1.991", "C 1.153 -0.548 -2.430", "O -0.345 1.504 -3.561", "O 0.677 0.358 0.144", "Si 0.158 1.125 1.440", "O -0.124 0.156 2.752", "O -1.294 1.865 1.143", "O 1.210 2.269 2.027", "O -1.390 0.724 -1.361", "N -1.744 -1.777 -0.096", "O 1.055 -2.174 0.484", "O -2.501 -1.202 2.588", "O 1.601 -1.903 3.120", "H 1.226 3.207 -2.408", "H 2.004 2.384 -1.024", "H 0.424 3.169 -0.824", "H 1.374 -0.579 -3.508", "H 0.578 -1.452 -2.175", "H 2.102 -0.596 -1.877", "H -0.707 0.805 -4.125", "H 0.551 -0.537 2.970", "H -1.620 1.587 0.259", "H 1.594 2.867 1.369", "H -2.076 0.963 -2.003", "H 0.989 -1.172 0.301", "H -2.151 -1.608 0.850", "H -0.784 -2.154 0.022", "H -2.326 -2.439 -0.617", "H -1.680 -0.870 -0.610", "H 1.666 -2.529 -0.178", "H -1.679 -0.671 2.734", "H -3.228 -0.569 2.685", "H 2.526 -1.649 3.262", "H 1.537 -2.129 2.156"], "the products' complex": ["C -2.322 -1.790 -1.759", "Si -1.813 -0.091 -1.235", "C -2.934 1.272 -1.811", "O -1.749 -0.102 0.429", "O 2.106 -1.037 1.532", "Si 2.743 -0.851 0.087", "O 1.801 -1.480 -1.124", "O 3.117 0.719 -0.287", "O 4.180 -1.676 0.009", "O 0.922 2.337 -0.764", "N -0.253 -2.180 1.652", "O 1.396 0.933 3.057", "O -0.278 0.160 -1.839", "O -0.481 2.027 1.527", "H -1.606 -2.543 -1.391", "H -2.363 -1.863 -2.858", "H -3.319 -2.039 -1.362", "H -2.564 2.252 -1.465", "H -2.988 1.298 -2.912", "H -3.954 1.134 -1.417", "H -1.366 0.698 0.875", "H 1.024 -0.940 -1.403", "H 2.372 1.341 -0.449", "H 4.652 -1.648 -0.836", "H 0.972 3.231 -1.133", "H 0.402 2.402 0.077", "H 0.749 -1.754 1.619", "H -0.289 -3.044 1.102", "H -0.911 -1.483 1.242", "H 1.729 0.183 2.458", "H 2.158 1.516 3.191", "H 0.150 1.019 -1.592", "H -0.527 -2.391 2.616", "H 0.211 1.673 2.160", "H -0.966 2.717 2.004"]}, "run_times": ["search by a learned potential (OrbMol-v2) plus a model of solvation (35 atoms): 1,365 s on 32 vCPUs (AMD EPYC).", "convergence of saddles, with the descents to their ends, by B3LYP-D4 in C-PCM water, in PySCF, 2 runs (35 atoms): 787 to 1,023 s each on 16 vCPUs (AMD EPYC).", "relaxation of the lowest candidates by B3LYP-D4 in C-PCM water, in PySCF, 4 runs (35 atoms): 62 to 536 s each on 16 vCPUs (AMD EPYC, Intel Xeon).", "vibrations by B3LYP-D4 in C-PCM water, in PySCF, 5 runs (35 atoms): 840 to 2,524 s each on 32 vCPUs (AMD EPYC, Intel Xeon).", "search by a learned potential (OrbMol-v2) plus a model of solvation, 3 runs (13 to 19 atoms): 90 to 433 s each on 16 vCPUs (AMD EPYC).", "relaxation of the lowest candidates by B3LYP-D4 in C-PCM water, in PySCF (19 atoms): 268 s on 8 vCPUs (AMD EPYC).", "vibrations by B3LYP-D4 in C-PCM water, in PySCF (19 atoms): 309 s on 16 vCPUs (Intel Xeon).", "relaxation of the lowest candidates by B3LYP-D4 in C-PCM water, in PySCF, 4 runs (3 to 16 atoms): 17 to 155 s each on 4 vCPUs (AMD EPYC).", "vibrations by B3LYP-D4 in C-PCM water, in PySCF, 4 runs (3 to 16 atoms): 7 to 267 s each on 4 vCPUs (AMD EPYC).", "search by a learned potential (OrbMol-v2) plus a model of solvation, 2 runs (3 to 9 atoms): 10 to 208 s each on 4 vCPUs (AMD EPYC).", "def2-TZVPD single points in PySCF, in four functionals in SMD water, and in ωB97M-V also in C-PCM and a vacuum, 5 runs (35 atoms): 965 to 1,345 s each on 8 vCPUs (AMD EPYC, Intel Xeon).", "def2-TZVPD single points in PySCF, in four functionals in SMD water, and in ωB97M-V also in C-PCM and a vacuum, 5 runs (3 to 19 atoms): 18 to 673 s each on 4 vCPUs (AMD EPYC, Intel Xeon)."]}